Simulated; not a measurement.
{"formula": "TlLa2InO6", "space_group": "P2_1/c", "property": "relaxed structure and formation energy", "method": {"name": "r²SCAN", "program": "dft", "known_error": "On oxides and halides in our tests, it missed measured formation enthalpies by 0.07 eV per atom and volumes by 1% on average. Its competing phases and elements may have used any of our builds. Put on one zero, their energies agreed within 0.13 meV per atom in nine of ten, but about one magnetic run in fifty ended in another state."}, "notes": ["A learned potential took the relaxation's first steps, and DFT finished it. No distortion of lower symmetry was looked for, except any that an order of spins or orbitals brings, so the crystal may be unstable against one.", "The values with spin–orbit coupling rest on a further run, with no atom moved. All the others leave it out.", "The hull is built from a list of measured and predicted phases of these elements, in the same method. Most of those were relaxed by a learned potential and then loosely by DFT, which in a few left the potential's cell as it was.", "Without spin–orbit coupling, which lowers free atoms of Tl, Pb, Bi and Po, the cohesive energy is too high.", "A label such as O1 counts that element's sites, in the structure's order.", "Our list of phases has no other structure of this formula, so none was compared.", "The gap of an oxide of Zn, Cd, In or tetravalent Sn in r²SCAN is often half the real one."], "structure": {"cell": {"a": 5.774, "b": 6.056, "c": 10.156, "beta": 124.5}, "sites": [["Tl", "2a", 0, 0, 0], ["La", "4e", 0.2312, 0.0586, 0.7489], ["In", "2d", 0.5, 0, 0.5], ["O", "4e", 0.1346, 0.1886, 0.4376], ["O", "4e", 0.2463, 0.7005, 0.4323], ["O", "4e", 0.3811, 0.0549, 0.257]], "relaxed_in": "r²SCAN", "before_relaxation": {"source": "a calculated one from the Alexandria database", "space_group": "P2_1/c", "cell": {"a": 5.81, "b": 6.096, "c": 10.273, "beta": 124.18}, "sites": [["Tl", "2a", 0, 0, 0], ["La", "4e", 0.2298, 0.0592, 0.7481], ["In", "2d", 0.5, 0, 0.5], ["O", "4e", 0.1313, 0.1882, 0.4351], ["O", "4e", 0.241, 0.7004, 0.4277], ["O", "4e", 0.3884, 0.06, 0.258]]}}, "values": {"formation_energy_eV_per_atom": -2.51, "energy_above_hull_meV_per_atom": 23, "cohesive_energy_eV_per_atom": 5.45, "band_gap_eV": 2.14, "gap_is_direct": true, "least_direct_gap_eV": 2.14, "density_g_per_cm3": 7.86, "volume_Å3_per_atom": 14.63, "magnetic_order": "none", "formation_energy_with_spin_orbit_eV_per_atom": -2.501, "band_gap_with_spin_orbit_eV": 2.13, "least_direct_gap_with_spin_orbit_eV": 2.13, "dimensions_of_bonding": 3, "is_polar": false, "nearest_neighbours_Å": {"In–O": 2.15, "Tl–O": 2.25, "La–O": 2.37}, "neighbours": {"Tl": "6 O (2 at 2.25, 2 at 2.26 and 2 at 2.29 Å) [TlO₆ octahedron, angles 86 to 94°]", "La": "8 O at 2.37 to 3.04 Å [1 more O at 3.57 Å]", "In": "6 O (2 at 2.15 and 4 at 2.18 Å) [InO₆ octahedron]", "O1": "1 In at 2.15 Å, 1 Tl at 2.26 Å and 3 La (1 at 2.40, 1 at 2.75 and 1 at 2.99 Å)", "O2": "1 In at 2.18 Å, 1 Tl at 2.25 Å and 3 La (1 at 2.40, 1 at 2.71 and 1 at 3.04 Å)", "O3": "1 In at 2.18 Å, 1 Tl at 2.29 Å and 2 La at 2.37 and 2.48 Å"}, "shortest_distances_of_other_pairs_Å": {"Tl–La": 3.39, "La–In": 3.4}, "lowest_mixture_of_other_formulas": [{"formula": "LaInO3", "space_group": "Pnma", "share_of_atoms": 0.5, "formation_energy_eV_per_atom": -2.798, "structure_is_from": "the Materials Project"}, {"formula": "TlLaO3", "space_group": "P6_3/mmc", "share_of_atoms": 0.5, "formation_energy_eV_per_atom": -2.269, "structure_is_from": "our own calculations"}], "energy_above_that_mixture_meV_per_atom": 23}, "notes_on_the_results": {"notes": ["Through its 6 O, Tl shares faces with 2 La, edges with 4 La, and corners with 2 La and 6 In. Through its 8 O, La shares faces with 1 Tl and 1 In, edges with 2 Tl, 4 La and 2 In, and corners with 1 Tl, 6 La and 1 In. Through its 6 O, In shares faces with 2 La, edges with 4 La, and corners with 6 Tl and 2 La.", "The formation energy is relative to hcp Tl, double hcp La, tetragonal In and O₂ molecules.", "No moments survive from a start with parallel spins.", "The band gap is direct, at Γ."]}, "run_times": {"relaxation_and_ground_state": ["The learned potential PET-MAD, first guess at the structure, which DFT may not use (20 atoms): 13 s on 4 vCPUs (AMD EPYC).", "r²SCAN single point, 2 runs (20 atoms): 13 s (24 k-points) and 32 s (36 k-points, spin-polarised) on 4 vCPUs (Intel Xeon).", "r²SCAN single point (20 atoms, 140 k-points): 17 s on 16 vCPUs (Intel Xeon).", "r²SCAN relaxation (20 atoms, 36 k-points, 4 steps): 4 s on 16 vCPUs (AMD EPYC).", "r²SCAN single point with band energies (20 atoms, 36 k-points, bands at 96 k-points): 18 s on 16 vCPUs (Intel Xeon).", "r²SCAN single point with band energies (20 atoms, 36 k-points, bands at 5 k-points): 23 s on 4 vCPUs (Intel Xeon).", "r²SCAN+SOC single point with band energies (20 atoms, 24 k-points, bands at 11 k-points): 18 s on 16 vCPUs (Intel Xeon).", "Together these used 21 vCPU-minutes."]}}